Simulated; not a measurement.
{"formula": "BaLa2O4", "space_group": "Pnma", "property": "point defect", "of": {"defect": "O vacancy", "site": ["O", "4c", 0.4915, 0.25, 0.2837]}, "method": {"name": "r²SCAN supercell at one k-point, searched from several starting structures in PBEsol, corrected for its size, and set against HSE06's band edges", "program": "VASP 6.6.1, with our DFT code for the band edges and the permittivity, and pydefect 0.10.1 for the correction", "known_error": "Seven anion vacancies' levels were 0.6 eV from measured ones on average; formation energies were 0.5 eV off for Schottky and Frenkel pairs, nearly all in halides, and a like calculation of neutral oxygen vacancies was 0.8 eV off."}, "notes": ["The remaining notes are on the crystal's structure and ground state.", "The gap in r²SCAN is typically 20 to 30% too narrow, by our tests."], "caution": "Some of these results are doubtful; see the notes after them.", "values": {"host_band_gap_eV": 4.55, "stable_charges": [2, 1, 0], "further_charges_may_be_stable": true, "transition_levels": [{"charges": "+2/+1", "above_valence_band_eV": 3.09, "below_conduction_band_eV": 1.45}, {"charges": "+1/0", "above_valence_band_eV": 4.31, "below_conduction_band_eV": 0.23}], "formation_energy_with_fermi_level_at_valence_band_top_eV": {"+2": -6.15, "+1": -3.06, "0": 1.26}, "formation_energy_with_fermi_level_in_mid_gap_eV": -1.6, "growth_for_these_energies": {"favours_the_defect": "most", "chemical_potentials_from_elements_at_0_K_eV": {"O": -5.61}, "in_equilibrium_with": ["elemental Ba", "solid La₂O₃ from the Materials Project"]}, "opposite_growth": {"chemical_potentials_from_elements_at_0_K_eV": {"O": -1.1}, "in_equilibrium_with": ["O₂ gas at 1000 K and 1 bar"], "adds_to_formation_energy_eV": 4.51}, "unpaired_electrons": {"+2": 0, "+1": 1, "0": 0}, "capture_of_a_carrier": {"charge_before": 1, "captures": "hole", "zero_phonon_line_eV": 3.09, "relaxation_energy_eV": 0.71, "mean_phonon_energy_meV": 46, "huang_rhys_factor": 15.4, "classical_barrier_to_nonradiative_capture_eV": 2.01, "emission_peak_if_radiative_eV": 2.38, "emission_width_at_300_K_eV": 0.5}}, "structure": {"cell": {"a": 10.715, "b": 3.703, "c": 12.652}, "sites": [["Ba", "4c", 0.2508, 0.25, 0.1456], ["La", "4c", 0.0733, 0.25, 0.8851], ["La", "4c", 0.0844, 0.25, 0.3886], ["O", "4c", 0.0684, 0.25, 0.5778], ["O", "4c", 0.2852, 0.25, 0.8219], ["O", "4c", 0.3726, 0.25, 0.5164], ["O", "4c", 0.4915, 0.25, 0.2837]], "relaxed_in": "r²SCAN", "starting_structure": "a calculated one from the Materials Project"}, "ground_state": {"method": "r²SCAN", "program": "our DFT code", "energy_above_hull_meV_per_atom": 0, "magnetic_order": "none"}, "notes_on_the_results": {"notes": ["Charges from +2 to 0 were calculated, in a supercell of 84 atoms whose images lie 10.7 Å apart. There, at one mean-value k-point, away from Γ, VASP relaxed eight defect structures with PBEsol, and then, with r²SCAN, the best at each charge that the defect held. A relaxation stops, often at its first step in the second functional, once it is predicted to gain under 4 meV more in the first or 8 meV in the second, and that gain is counted. One that runs out of steps may have up to 50 meV left. The size correction (after Kumagai and Oba) uses a static permittivity of 24 to 32 by axis. Of three sites it is on the one that is lowest at a charge of +2, by 0.05 and 0.50 eV in PBEsol. Its other charges were started only there, and on another site its levels may differ. Of the four sites that O has, only three were calculated.", "Aligned by the mean electrostatic potential, HSE06's valence-band top lies 0.72 eV below r²SCAN's, and its conduction-band bottom 0.25 eV above r²SCAN's, whose gap is 3.58 eV with the supercell's settings. Unless it is said below, a deep level stays put while those edges move, so its depth changes by that edge's shift.", "At a charge of +2, its 3 nearest La (at first 2.36 to 2.40 Å away) move by 0.1 to 0.3 Å outwards. At a charge of +1, with one unpaired electron and 72% of the atoms' spin on three La and one Ba, its 3 nearest La (at first 2.36 to 2.40 Å away) move about 0.1 Å outwards. At a charge of 0, its 3 nearest La (at first 2.36 to 2.40 Å away) move about 0.05 Å outwards.", "At a charge of +1 the defect can capture a hole from the valence-band top, which frees 3.09 eV. The atoms then move, by 3.0 amu^½ Å in mass-weighted distance, and give 0.71 eV to phonons, so the emission peaks at 2.38 eV. Of that relaxation, 0.31 eV is the correction for the cell's size, mostly for the ions' polarisation beyond it. The motion and its forces are only those within the cell. By the forces that set off that motion, the phonons' mean energy is 46 meV, and so the Huang–Rhys factor is 15. That makes the band 0.42 eV wide at half its height in the cold, and 0.50 eV at 300 K. The two states' parabolas cross 2.0 eV up, which is the classical barrier to capture without light. Any error in HSE06's gap passes into these energies. Stiff modes rule the phonons' mean energy, so the Huang–Rhys factor is a lower bound. The hole is taken from its band's edge, though by this method it first traps itself in this crystal, by 0.44 eV, which would lower the zero-phonon line by as much. In our tests in GaN, this method's emission peaks were 0.15 to 0.9 eV too low.", "Much of the conduction-band bottom lies on La, whose 4f levels r²SCAN misplaces, so the defect's levels are less sure than usual. No run was made at a negative charge, since the search stops where PBEsol shows no level of the defect's own for more electrons, so such a state isn't ruled out.", "O₂ is taken as no richer than at 1000 K and 1 bar, and all else is at 0 K. With the Fermi level less than 3.07 eV above the valence-band top its energy is below zero, so it would form until it had pushed the Fermi level back.", "HSE06 often makes so wide a gap too narrow, by a few tenths of an eV or, in the widest, by over 2 eV, so levels may lie further from one edge or both than is given, and one just inside the true gap may be missed. The edges' error also passes into the formation energies of charged states, and of those with a shallow or localised carrier.", "The remaining notes are on the crystal's structure and ground state.", "Learned potentials relaxed some other structures of this formula and put them higher, and DFT didn't calculate them, so one may still be lower."]}, "run_times": {"this_property": ["Our DFT code, r²SCAN single point (28 atoms, 20 k-points): 31 s on 4 vCPUs (AMD EPYC).", "Our DFT code, HSE06 single point with band energies (28 atoms, 12 k-points, bands at 2 k-points): 4.3 min on 16 vCPUs (AMD EPYC).", "Our DFT code, r²SCAN single point with band energies (28 atoms, 48 k-points, bands at 4 k-points): 13 s on 16 vCPUs (AMD EPYC).", "Our DFT code, r²SCAN DFPT Γ-point phonons, permittivity and Born charges with their ground state (28 atoms, 20 k-points, further k-points of its own for the field's response): 88 s on 16 vCPUs (AMD EPYC).", "pydefect, finite-size charge corrections, 10 runs: 2 to 3 s each on 4 vCPUs, summing to 24 s.", "Its runs, timed or not, include those on the perfect crystal, and any on an element, but not those behind its hull of competing phases."]}}